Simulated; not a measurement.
{"formula": "Cs2TlMoF6", "space_group": "Fm-3m", "property": "phonon spectrum", "method": {"name": "harmonic phonons by finite displacements in r²SCAN+U", "program": "Our DFT code for the forces and phonopy 4.13 for the interpolation, with our own scripts for the force constants and sums", "known_error": "In our tests of r²SCAN, 11 of 136 crystals with a measured structure had an imaginary mode, and in 7 crystals whose lowest mode was at 20i to 73i cm⁻¹, VASP's lay within 9 cm⁻¹ of it."}, "notes": ["The force constants are from frozen waves at 6 distinct wavevectors, on a superlattice that is at least 18 Å across.", "The LO–TO splitting is from Born charges and ε∞ found by perturbation theory in our DFT code with PBEsol+U, on the crystal as relaxed in PBEsol+U, with a U of 4.38 eV on Mo, so the longitudinal modes and the highest frequency are less sure than the rest.", "The zone's boundary is listed only where a wave doubles the cell.", "The dispersion's lines are in the reciprocal axes of the conventional cell, and run from Γ up to the wave that doubles the primitive cell. A point with * is interpolated, which is least sure for the lowest branches, and can make a real mode imaginary. At ζ = 0 the longitudinal modes have their shift for that direction.", "A negative frequency is an imaginary one.", "The vibrations are calculated without spin–orbit coupling, which can shift them with such heavy atoms.", "The remaining notes are on the crystal's structure and ground state.", "The gap in r²SCAN+U may be too narrow, but a U on Mo or W can also open a gap in a crystal that is really a metal.", "r²SCAN+U can choose the wrong magnetic order, or give one to a crystal that really has none."], "caution": "Some of these results are doubtful; see the notes after them.", "values": {"has_imaginary_modes": true, "most_imaginary_frequency_cm-1": -44, "most_imaginary_at": "Γ", "highest_frequency_cm-1": 523, "optical_frequencies_at_gamma_cm-1": [-44, -44, -44, 49, 49, 49, 52, 52, 52, 81, 81, 81, 144, 144, 144, 152, 152, 152, 198, 198, 198, 427, 427, 427, 436, 436, 523], "frequencies_at_zone_boundary_cm-1": {"X": [-39, 20, 20, 28, 28, 38, 40, 40, 44, 45, 45, 68, 75, 82, 82, 140, 140, 146, 146, 150, 176, 204, 204, 226, 427, 427, 433, 436, 470, 517], "L": [-37, -34, -34, 38, 38, 41, 43, 43, 49, 69, 69, 71, 71, 76, 101, 142, 144, 144, 151, 151, 166, 207, 207, 225, 414, 414, 449, 449, 511, 514]}, "dispersion_cm-1": {"(ζ, 0, 0)": {"ζ = 0": [-44, -44, -44, 0, 0, 0, 49, 49, 49, 52, 52, 60, 81, 81, 124, 144, 144, 144, 152, 152, 152, 198, 198, 198, 427, 427, 436, 436, 503, 523], "ζ = 1/2": [-41, -34, -34, 20, 20, 44, 45, 45, 50, 50, 51, 66, 82, 82, 103, 142, 142, 147, 148, 148, 164, 201, 201, 218, 427, 427, 427, 436, 500, 519], "ζ = 1": [-39, 20, 20, 28, 28, 38, 40, 40, 44, 45, 45, 68, 75, 82, 82, 140, 140, 146, 146, 150, 176, 204, 204, 226, 427, 427, 433, 436, 470, 517]}, "(ζ, ζ, 0)": {"ζ = 0": [-44, -44, -44, 0, 0, 0, 49, 49, 49, 52, 52, 60, 81, 81, 124, 144, 144, 144, 152, 152, 152, 198, 198, 198, 427, 427, 436, 436, 503, 523], "ζ = 1/2": [-35, -34, -32, 28, 37, 41, 44, 45, 47, 53, 67, 71, 73, 81, 96, 142, 144, 150, 151, 153, 155, 207, 210, 220, 414, 429, 431, 449, 504, 514], "ζ = 1": [-39, 20, 20, 28, 28, 38, 40, 40, 44, 45, 45, 68, 75, 82, 82, 140, 140, 146, 146, 150, 176, 204, 204, 226, 427, 427, 433, 436, 470, 517]}, "(ζ, ζ, ζ)": {"ζ = 0": [-44, -44, -44, 0, 0, 0, 49, 49, 49, 52, 52, 60, 81, 81, 124, 144, 144, 144, 152, 152, 152, 198, 198, 198, 427, 427, 436, 436, 503, 523], "ζ = 1/4*": [-41, -40, -40, 27, 27, 41, 46, 47, 47, 58, 58, 61, 78, 78, 115, 143, 144, 144, 151, 151, 159, 203, 203, 212, 418, 418, 444, 444, 502, 522], "ζ = 1/2": [-37, -34, -34, 38, 38, 41, 43, 43, 49, 69, 69, 71, 71, 76, 101, 142, 144, 144, 151, 151, 166, 207, 207, 225, 414, 414, 449, 449, 511, 514]}}, "density_of_states": {"bin_width_cm-1": 40, "percent_of_modes": [9, 26, 5, 18, 2, 10, 0, 0, 0, 0, 10, 4, 6, 0], "percent_imaginary": 9.3}, "mean_frequency_cm-1": null, "zero_point_energy_meV_per_atom": null, "vibrational_entropy_J_per_K_mol_atoms": null, "isochoric_heat_capacity_J_per_K_mol_atoms": null}, "structure": {"cell": {"a": 9.421}, "sites": [["Cs", "8c", 0.25, 0.25, 0.25], ["Tl", "4a", 0, 0, 0], ["Mo", "4b", 0.5, 0.5, 0.5], ["F", "24e", 0.2808, 0, 0]], "relaxed_in": "r²SCAN+U (U = 2.7 eV on Mo)", "starting_structure": "a measured one from the Crystallography Open Database"}, "ground_state": {"method": "r²SCAN+U", "program": "our DFT code", "energy_above_hull_meV_per_atom": 0, "magnetic_order": "ferromagnetic", "kind_of_order_is_decided_in_this_method": false}, "notes_on_the_results": {"notes": ["There are imaginary modes at 6 of the 6 wavevectors that were calculated. The lowest calculated mode is 44i cm⁻¹ at Γ. It has 100% of its kinetic energy on F. F moves furthest. So the crystal would distort at 0 K, unless zero-point motion prevents it. Heat can make such a structure stable, which harmonic phonons can't show.", "The optical frequencies at Γ are without the shift of the longitudinal modes, which takes none above the highest.", "The sums over the modes don't count as values, since they need every mode to be real. With every imaginary mode, which is 9.3% of all, taken as a real one of the same size, the sums over the zone give a mean frequency of 168 cm⁻¹, a zero-point energy of 31.2 meV per atom, and at 298 K an entropy of 42.4 and a heat capacity of 22.8 J/(K·mol of atoms). The lowest gap in the spectrum runs from 124 to 140 cm⁻¹.", "The forces are those of its calculated ferromagnetic order at 0 K.", "The remaining notes are on the crystal's structure and ground state.", "The magnetic order is undecided, since the lowest states are too close to rank with confidence.", "The gap depends on the order: in r²SCAN+U and on the same k-points, another state, with opposed spins and no net moment, has a gap that is 0.11 eV wider."]}, "run_times": {"this_property": ["Our DFT code, r²SCAN+U single point, 5 runs (10 atoms, 4×4×4 k-mesh, spin-polarised): 12 to 41 s each on 4 vCPUs (AMD EPYC), summing to 2.3 min.", "Our DFT code, r²SCAN+U single point, 20 runs (spin-polarised): from 13 s (20 atoms, 32 k-points) to 51 s (40 atoms, 16 k-points) on 16 vCPUs (AMD EPYC), summing to 11 min.", "Our DFT code, PBEsol+U single point, 2 runs (10 atoms, spin-polarised): 6 s (4×4×4 k-mesh) and 11 s (6×6×6 k-mesh) on 4 vCPUs (AMD EPYC).", "Our DFT code, PBEsol+U relaxation (10 atoms, 4×4×4 k-mesh, spin-polarised, 5 steps): 13 s on 4 vCPUs (AMD EPYC).", "Our DFT code, PBEsol+U single point with band energies, 3 runs (10 atoms, 6×6×6 k-mesh, spin-polarised): from 10 s (bands at 17 k-points) to 15 s (bands at 33 k-points) on 4 vCPUs (AMD EPYC), summing to 36 s.", "Our DFT code, PBEsol+U DFPT permittivity and Born charges with their ground state (10 atoms, 4×4×4 k-mesh, further k-points of its own for the field's response, spin-polarised): 36 s on 4 vCPUs (AMD EPYC).", "phonopy, phonon spectrum and thermal properties from given force constants (10 atoms): 2 s on 4 vCPUs (AMD EPYC).", "phonopy, phonon density of states from given force constants (10 atoms): 3 s on 4 vCPUs (AMD EPYC).", "phonopy, phonon dispersion from given force constants (10 atoms): 2 s on 4 vCPUs (AMD EPYC).", "Together these used 3.1 vCPU-hours."]}}